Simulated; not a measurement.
{"formula": "Sc8CP3S3", "space_group": "R-3m", "property": "orbital make-up of the electronic states", "method": {"name": "r²SCAN, with Löwdin's projections of the states", "program": "our DFT code", "known_error": "In our tests on 61 crystals, our DFT code and VASP agreed within 0.05 eV on a centre and 1 point on a share nine times in ten, but another choice of orbitals often changes a share by 10 to 60% of itself, and typically moves a centre by 0.1 eV, or by 0.3 for an early metal's d and 0.7 for a metal's p."}, "notes": ["Our DFT code projects the states on free atoms' orbitals, made orthogonal by Löwdin's method, and our own script averages over energy, so counts and shares are approximate.", "A shell's centre is the mean energy of the middle 80% of its filled states, over all its element's atoms, and its marks are the means around their 10% and 90% points. Its count includes its share of the bonds, so a formally empty shell has one too.", "Energies are from the Fermi level, and states are counted down to −17 eV. A shell may have gaps between its marks, so its centre is a mean and needn't be a level. Weight in a distant band can pull a mark far out, and the centre too.", "Densities of states are of both spins, and are converged to about 5%, except beside narrow peaks and in dips. Those at the Fermi level are averaged over about 0.1 eV, so beside a steep edge they take in its tail.", "The rest of the states lies in shells that aren't named, such as most elements' outer s, or in no orbital, as between the atoms. Most metals' empty p shells aren't projected on, so their neighbours' counts and shares take in part of that weight.", "The d shell of Sc is wide enough to take in part of the neighbours' states, so its weight in the filled states and at the Fermi level can be too high."], "values": {"filled_shells": {"Sc 3d": {"electrons_per_atom": 1.9, "centre_eV": -3.02, "lower_mark_eV": null, "upper_mark_eV": -0.3}, "C 2p": {"electrons_per_atom": 3.5, "centre_eV": -2.57, "lower_mark_eV": -3.8, "upper_mark_eV": -2.2}, "P 3p": {"electrons_per_atom": 4.1, "centre_eV": -3.38, "lower_mark_eV": -5.0, "upper_mark_eV": -2.3}, "S 3p": {"electrons_per_atom": 4.8, "centre_eV": -5.19, "lower_mark_eV": -6.2, "upper_mark_eV": -3.6}}, "states_at_the_fermi_level_per_eV_per_atom": 0.49, "mean_states_per_eV_per_atom_in_ranges_from_the_fermi_level": {"−1.5 to 0 eV": 0.22, "−0.3 to 0 eV": 0.48, "0 to 0.3 eV": 0.47, "0 to 1.5 eV": 0.59}, "shares_at_the_fermi_level_percent": {"Sc 3d": 84, "P 3p": 3, "S 3p": 3, "the rest": 9}, "states_at_the_fermi_level_per_eV_per_atom_of_its_element": {"Sc 3d": 0.78, "C 2p": 0.03, "P 3p": 0.077, "S 3p": 0.064}}, "structure": {"cell": {"a": 7.349, "c": 18.006}, "sites": [["Sc", "6c", 0, 0, 0.2533], ["Sc", "18h", 0.1515, 0.8485, 0.0742], ["C", "3a", 0, 0, 0], ["P", "9e", 0.5, 0, 0], ["S", "9d", 0.5, 0, 0.5]], "relaxed_in": "r²SCAN", "starting_structure": "a calculated one from the Alexandria database"}, "ground_state": {"method": "r²SCAN", "program": "our DFT code", "energy_above_hull_meV_per_atom": 43, "magnetic_order": "none"}, "notes_on_the_results": {"notes": ["Part of Sc 3d lies far down, among the s bands, which pull its lower mark down to −8.3 eV, so that isn't given as a value.", "Within 1.5 eV of the Fermi level the density of states, per eV and atom and averaged over about 0.1 eV, is highest (0.96) at +1.45 eV. Unaveraged, it is under 0.002, as in a gap or a very light band, from about −1.67 to −1.22 eV."]}, "run_times": {"this_property": ["Our DFT code, r²SCAN single point with density of states (15 atoms, 6×6×6 k-mesh, 11×11×11 k-mesh for the density of states): 26 s on 16 vCPUs (AMD EPYC)."]}}